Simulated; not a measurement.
{"formula": "LaFeB", "space_group": "P4/nmm", "property": "plasma frequency and Fermi velocity", "method": {"name": "r²SCAN+rVV10", "program": "The DFT code and BoltzTraP2 26.3.1", "known_error": "In our tests on 28 metals, its plasma frequencies missed the measured ones by 13% in the median and were mostly too high, most of all in the magnets Fe and FeSn, at 1.7 and 2.6 times the measured."}, "notes": ["BoltzTraP2 interpolated the bands from 1520 irreducible k-points. The sums over the Fermi surface are at 300 K, without spin–orbit coupling. The plasma frequency is Drude's, unscreened. All electrons are taken to have one mean free path λ, which isn't calculated. Correlations that make electrons heavier are left out.", "These are the figures of the magnetic order that is given, and can change much with that order.", "The remaining notes are on the crystal's structure and ground state.", "r²SCAN puts the magnetic metals Cr, Fe and Co too low in energy beside many of their compounds, so one that has been made can seem unstable, most of all where that element is among its competing phases.", "r²SCAN+rVV10 can give a metal moments that are too large, or that the real one lacks, and can choose the wrong order."], "caution": "The crystal's structure or ground state is in some doubt; see the notes after the results.", "structure": {"origin_choice": 2, "cell": {"a": 3.445, "c": 9.234}, "sites": [["La", "2c", 0.25, 0.25, 0.2915], ["Fe", "2a", 0.75, 0.25, 0], ["B", "2c", 0.25, 0.25, 0.8714]], "relaxed_in": "r²SCAN+rVV10", "starting_structure": "a calculated one, made by putting other elements into a structure from the Materials Project or the Crystallography Open Database and relaxing it with the learned potential PET-OMat"}, "values": {"plasma_frequency_eV": 2.1, "rms_fermi_velocity_1e5_m_per_s": 3.1, "resistivity_times_mean_free_path_1e-16_ohm_m2": 39.4, "lowest_plasma_frequency_eV": 0.57, "highest_plasma_frequency_eV": 2.55, "resistivity_times_mean_free_path_along_best_axis_1e-16_ohm_m2": 27.4, "resistivity_times_mean_free_path_along_worst_axis_1e-16_ohm_m2": 323}, "ground_state": {"method": "r²SCAN+rVV10", "program": "dft", "energy_above_hull_meV_per_atom": 42, "magnetic_order": "antiferromagnetic"}, "notes_on_the_results": {"notes": ["The plasma frequency is 2.55 eV in the ab plane and 0.57 along c, with a root mean square of 2.10. On their own k-mesh, these sums have 0.32 states per eV and atom at the Fermi level.", "The resistivity times λ is 27.4 × 10⁻¹⁶ Ω m² in the ab plane and 323 along c, with a harmonic mean of 39.4.", "The remaining notes are on the crystal's structure and ground state.", "The crystal's relaxation moved far from the starting structure."]}, "run_times": {"this_property": ["r²SCAN+rVV10 single point with band energies, 11 runs (12 atoms, 392 k-points, spin-polarised): from 19 s (bands at 56 k-points) to 55 s (bands at 630 k-points) on 16 vCPUs (AMD EPYC), summing to 7.8 min.", "BoltzTraP2, band interpolation and Boltzmann transport, 5 runs (12 atoms, 20 bands): from 4 s (56 irreducible k-points) to 20 s (1,520 irreducible k-points) on 4 vCPUs (Intel Xeon), summing to 41 s.", "Together these used 2.1 vCPU-hours."]}}